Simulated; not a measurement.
{"formula": "CuMg(SeO4)2", "space_group": "P2_1/c", "property": "refractive index and optical absorption", "method": {"name": "r²SCAN by independent particles, moved to HSE06's gap, without excitons, local fields, phonons or spin–orbit coupling", "program": "dft", "known_error": "We have no test on magnets, and in our tests on 54 other crystals with direct gaps over 1.2 eV, it missed the refractive index measured below the gap by 3% on average."}, "notes": ["The onsets share the error of HSE06's gap. In our tests on nine magnetic oxides of copper, HSE06's gap was always wider than the measured one, by 1.4 eV on average.", "Coordinates of k are in the reciprocal axes of the conventional cell.", "The remaining notes are on the crystal's structure and ground state.", "r²SCAN can choose the wrong magnetic order, or give one to a crystal that really has none."], "caution": "Some of these results are doubtful; see the notes after them.", "structure": {"cell": {"a": 5.024, "b": 8.845, "c": 8.061, "beta": 122.52}, "sites": [["Cu", "2a", 0, 0, 0], ["Mg", "2d", 0.5, 0, 0.5], ["Se", "4e", 0.1857, 0.1834, 0.7257], ["O", "4e", 0.1515, 0.6352, 0.9676], ["O", "4e", 0.1784, 0.127, 0.2438], ["O", "4e", 0.2455, 0.1211, 0.9357], ["O", "4e", 0.4829, 0.1284, 0.7115]], "relaxed_in": "r²SCAN", "starting_structure": "a guess, made by putting other elements into another crystal's structure, and relaxing or resizing it with learned potentials"}, "values": {"refractive_index_at_long_wavelengths": 1.74, "electronic_permittivity": 3.03, "refractive_index_at_589_nm": 1.77, "refractive_index_at_589_nm_by_polarisation": {"nearly perpendicular to the bc plane": 1.74, "along b": 1.76, "at 3° from c": 1.8}, "birefringence_at_long_wavelengths": 0.054, "birefringence_at_589_nm": 0.065, "abbe_number": 39, "onset_of_direct_absorption_at_1_per_μm_eV": 4.29, "onset_above_band_gap_eV": 0.08, "onset_of_direct_absorption_at_10_per_μm_eV": 4.41, "direct_absorption_at_589_nm_per_μm": 0, "efficiency_of_an_ideal_solar_cell_0.5_μm_thick_by_direct_absorption_percent": 0.0}, "ground_state": {"method": "r²SCAN", "program": "dft", "energy_above_hull_meV_per_atom": 0, "magnetic_order": "antiferromagnetic"}, "notes_on_the_results": {"notes": ["Every transition is moved up by 2.46 eV, which makes the least direct gap 4.29 eV, as in HSE06. The band gap in HSE06 is 4.21 eV, and without phonons nothing is absorbed between the two.", "The transition across r²SCAN's least direct gap, at the zone-boundary point k = (0.5, 0.5, −0.5), is forbidden or nearly so: its Kane energy 2|p|²/m is under 0.01 eV. No transition at that point up to 3.0 eV higher has a mean Kane energy of 1 eV.", "The polarisations' onsets lie close together: their spread, from where one reaches 1 per μm to where all do, is 0.02 eV.", "Up to 11 eV, the mean ε₂, smoothed, has peaks of 0.83 at 4.5 eV, 0.89 at 5.0 eV and 2.0 at 8.7 eV.", "The shift exceeds the gap that it corrects, so the strength of the absorption near the edge is uncertain. Where that absorption is strong, the index is uncertain too, even at long wavelengths. In a magnet one shift for all transitions is crude, and those within an ion's own shell, which colour many such crystals, are missing.", "The remaining notes are on the crystal's structure and ground state.", "Without a U, the gap in r²SCAN of a compound with moments on an open d shell can be several times too narrow."]}, "run_times": {"this_property": ["HSE06 single point with band energies (24 atoms, 24 k-points, bands at 6 k-points, spin-polarised): 94 s on 16 vCPUs (AMD EPYC).", "r²SCAN single point with independent-particle optics, 2 runs (24 atoms, 144 k-points, spin-polarised): 82 s (1 k-point for the optics, 34 empty bands) and 21 min (68 empty bands) on 16 vCPUs (AMD EPYC).", "Together these used 6.4 vCPU-hours."]}}